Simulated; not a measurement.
{"formula": "Sr5In3", "space_group": "I4/mcm", "property": "magnetic moments under pressure", "method": {"name": "r²SCAN, from cells of slightly less and more volume with the shape and atoms relaxed, at 0 K", "program": "dft", "known_error": "In our tests of r²SCAN on three strongly magnetic metals, the net moment's fall with pressure was within 12% of the measured one in two of them, but three times too small in YFe₂, and in 29 crystals whose d ln m/d ln V was 1 or more, another meta-GGA found no magnetic order in half, and typically differed by a factor of two in the rest."}, "caution": "The crystal's structure or ground state is in some doubt; see the notes after the results.", "values": {"log_moment_slope_with_log_volume": 0.75, "hydrostatic_bulk_modulus_GPa": 23.4}, "structure": {"cell": {"a": 8.778, "c": 16.511}, "sites": [["Sr", "4c", 0, 0, 0], ["Sr", "16l", 0.1772, 0.6772, 0.1446], ["In", "4a", 0, 0, 0.25], ["In", "8h", 0.3865, 0.8865, 0]], "relaxed_in": "r²SCAN", "starting_structure": "a measured one from the Crystallography Open Database"}, "ground_state": {"method": "r²SCAN", "program": "dft", "energy_above_hull_meV_per_atom": 9, "magnetic_order": "ferromagnetic", "kind_of_order_is_decided_in_this_method": false}, "notes_on_the_results": {"notes": ["With 2% less and more volume (steps of 0.02 in ln V), and the shape and atoms relaxed, in the same magnetic order, the pressure changes by +0.48 and −0.45 GPa, which is a bulk modulus of 23.4 GPa. Each 1% of volume changes a by 0.30% and c by 0.41%.", "The integral of the spin density's size, which is 0.14 μB per atom, changes by −1.42% when squeezed and by +1.60% when stretched, so d ln m/d ln V is 0.75. The net moment changes by 0.000 and −0.002 μB per formula unit.", "The remaining notes are on the crystal's structure and ground state.", "The magnetic order is undecided, since a rougher run with opposed spins, which are slight within the atomic spheres, ended near or below parallel spins and wasn't followed up. DFT often gives a metal weak moments that the real one lacks, so this one's may not be real."]}, "run_times": {"this_property": ["r²SCAN relaxation in a fixed cell, 7 runs (16 atoms, 147 k-points, spin-polarised): from 31 s (1 step) to 83 s (3 steps) on 16 vCPUs (AMD EPYC), summing to 5.1 min."]}}